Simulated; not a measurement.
{"formula": "AgPtPS2", "space_group": "Cmc2_1", "property": "effective masses", "method": {"name": "r²SCAN without spin–orbit coupling or phonons, as the bare bands' conductivity masses, averaged over each edge's carriers at 300 K", "program": "The DFT code and BoltzTraP2 26.3.1"}, "notes": ["A carrier's mass is the harmonic mean over directions.", "The distance to the next band is the least at one k-point, among the states within 0.1 eV of the edge.", "Spin–orbit coupling on its heavy atoms can change the masses markedly.", "Coordinates of k are in the reciprocal axes of the conventional cell.", "The remaining notes are on the crystal's structure and ground state.", "r²SCAN puts Cu's and Ag's filled d levels too high, so such a compound's gap is typically 0.6 to 1.1 eV too narrow, and can close."], "caution": "Some of these results are doubtful; see the notes after them.", "structure": {"cell": {"a": 3.687, "b": 17.321, "c": 5.755}, "sites": [["Ag", "4a", 0, 0.0349, 0], ["Pt", "4a", 0, 0.311, 0.0117], ["P", "4a", 0, 0.2682, 0.4057], ["S", "4a", 0, 0.1011, 0.6066], ["S", "4a", 0, 0.3645, 0.6268]], "relaxed_in": "r²SCAN", "starting_structure": "a calculated one, made by putting other elements into a structure from the Materials Project or the Crystallography Open Database and relaxing it with the learned potential PET-OMat"}, "values": {"electron_mass_mₑ": 0.33, "electron_masses_by_direction_mₑ": {"along c": 0.27, "along a": 0.29, "along b": 0.55}, "electron_density_of_states_mass_mₑ": 0.55, "effective_density_of_conduction_states_at_300_K_per_cm3": 1e+19, "conduction_bottom_at": "near k = (0, 1, 0.38)", "distance_to_the_next_conduction_band_eV": 0.3, "hole_mass_mₑ": 0.55, "hole_masses_by_direction_mₑ": {"along a": 0.29, "along b": 0.75, "along c": 1.3}, "hole_density_of_states_mass_mₑ": 0.64, "effective_density_of_valence_states_at_300_K_per_cm3": 1.3e+19, "valence_top_at": "zone-boundary point k = (0, 1, 0)", "distance_to_the_next_valence_band_eV": 0.49}, "ground_state": {"method": "r²SCAN", "program": "dft", "energy_above_hull_meV_per_atom": 10, "magnetic_order": "none"}, "notes_on_the_results": {"notes": ["The gap of these bands, 0.44 eV, is well under HSE06's with spin–orbit coupling, 0.96, so a light band's mass is probably too light."], "on_the_method": {"known_error": "These bands' gap is far from HSE06's, which our tests don't cover, and a light band's mass can then be off by a factor of two or more."}}, "run_times": {"this_property": ["r²SCAN single point with band energies, 2 runs (10 atoms, 120 k-points): 12 s (bands at 1 k-point) and 25 s (bands at 62 k-points) on 4 vCPUs (AMD EPYC).", "r²SCAN single point with band energies, 5 runs (10 atoms, 120 k-points): from 14 s (bands at 320 k-points) to 28 s (bands at 245 k-points) on 16 vCPUs (AMD EPYC), summing to 1.7 min.", "BoltzTraP2, band interpolation and Boltzmann transport (10 atoms, 4 bands, 795 irreducible k-points): 34 s on 4 vCPUs (AMD EPYC).", "Together these used 32 vCPU-minutes."]}}